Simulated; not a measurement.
{"formula": "CePdGa3", "space_group": "Cmcm", "property": "altermagnetism and spin splitting", "method": {"name": "r²SCAN", "program": "dft", "known_error": "Its classing of a given order agreed with a second analysis for all 137 antiferromagnets in our tests, so it is as sure as the calculated order and structure."}, "notes": ["These values belong to the calculated collinear order, which may well not be the real one, and another order would have others.", "In the calculated order, spins are opposed in half of the Ce–Ce pairs at 4.36 Å and in half at 5.60 Å. The real crystal's pattern can be another.", "The remaining notes are on the crystal's structure and ground state.", "r²SCAN leaves the 4f electron of trivalent Ce at the Fermi level, which can make an insulator a metal. A partly filled 4f shell has several states in r²SCAN, and a calculation can end in one that is up to 0.1 eV per atom above the lowest.", "r²SCAN can give a metal moments that are too large, or that the real one lacks, and can choose the wrong order."], "values": {"is_altermagnet": false, "largest_spin_moment_within_a_sphere_μB": 0.99}, "structure": {"cell": {"a": 6.401, "b": 10.289, "c": 5.871}, "sites": [["Ce", "4c", 0, 0.2316, 0.25], ["Pd", "4c", 0, 0.9055, 0.25], ["Ga", "4c", 0, 0.6634, 0.25], ["Ga", "8e", 0.2854, 0, 0]], "relaxed_in": "r²SCAN", "starting_structure": "a calculated one from the Materials Project"}, "ground_state": {"method": "r²SCAN", "program": "dft", "energy_above_hull_meV_per_atom": 0, "magnetic_order": "antiferromagnetic"}, "notes_on_the_results": {"notes": ["It isn't an altermagnet, since a translation takes one spin's atoms to the other's, which makes the two spins' bands the same at every k-point. None of the orders that were searched is one."]}}